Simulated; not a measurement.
{"formula": "CrPd2Pt", "space_group": "I-4m2", "property": "relaxed structure and formation energy", "method": {"name": "r²SCAN", "program": "dft", "known_error": "On magnetic metals in our tests, it missed measured formation enthalpies by 0.08 eV per atom and volumes by 2% on average. Its competing phases and elements may have used any of our builds. Put on one zero, their energies agreed within 0.13 meV per atom in nine of ten, but about one magnetic run in fifty ended in another state."}, "notes": ["A learned potential took the relaxation's first steps, and DFT finished it. No distortion of lower symmetry was looked for, except any that an order of spins or orbitals brings, so the crystal may be unstable against one.", "The values with spin–orbit coupling rest on a further run, with no atom moved and the spins started along c. All the others leave it out.", "The hull is built from a list of measured and predicted phases of these elements, in the same method. Most of those were relaxed by a learned potential and then loosely by DFT, which in a few left the potential's cell as it was.", "In our tests the cohesive energies of 22 transition metals missed by 0.4 eV per atom on average, and a compound carries its elements' errors in proportion.", "The states at the Fermi level are averaged over about 0.1 eV.", "A label such as Pd1 counts that element's sites, in the structure's order.", "The formation energy is relative to antiferromagnetic bcc Cr, fcc Pd (ferromagnetic in r²SCAN, unlike the real metal; the moments lower that metal by about 10 meV per Pd atom) and fcc Pt.", "Our list of phases has no other structure of this formula, so none was compared.", "r²SCAN puts the magnetic metals Cr, Fe and Co too low in energy beside many of their compounds, so one that has been made can seem unstable, most of all where that element is among its competing phases. In our tests, the formation energies of CoSb, Co₂P, Zr₂Co, HfCo₂, FeGe, FeSi and Cr₃Si lay about 0.1 to 0.2 eV per atom above measured ones, but those of Pt's alloys with Cr or Fe (CrPt₃, FePt, FePt₃ and Fe₃Pt) lay about as far below.", "r²SCAN can give a metal moments that are too large, or that the real one lacks, and can choose the wrong order."], "structure": {"cell": {"a": 3.886, "c": 7.808}, "sites": [["Cr", "2a", 0, 0, 0], ["Pd", "2b", 0, 0, 0.5], ["Pd", "2c", 0, 0.5, 0.25], ["Pt", "2d", 0, 0.5, 0.75]], "relaxed_in": "r²SCAN", "before_relaxation": {"source": "a calculated one from the Alexandria database", "space_group": "I-4m2", "cell": {"a": 3.908, "c": 7.759}, "sites": [["Cr", "2a", 0, 0, 0], ["Pd", "2b", 0, 0, 0.5], ["Pd", "2c", 0, 0.5, 0.25], ["Pt", "2d", 0, 0.5, 0.75]]}}, "values": {"formation_energy_eV_per_atom": -0.22, "energy_above_hull_meV_per_atom": 21, "cohesive_energy_eV_per_atom": 4.56, "band_gap_eV": 0.0, "states_at_fermi_level_per_eV_per_atom": 0.88, "unenhanced_sommerfeld_coefficient_mJ_per_K2_per_mol_of_atoms": 2.06, "density_g_per_cm3": 12.96, "volume_Å3_per_atom": 14.74, "magnetic_order": "antiferromagnetic", "kind_of_order_is_decided_in_this_method": true, "net_moment_μB_per_formula_unit": 0.0, "formation_energy_with_spin_orbit_eV_per_atom": -0.215, "band_gap_with_spin_orbit_eV": 0.0, "states_at_fermi_level_with_spin_orbit_per_eV_per_atom": 0.87, "dimensions_of_bonding": 3, "is_polar": false, "nearest_neighbours_Å": {"Cr–Pd": 2.75, "Pd–Pt": 2.75}, "neighbours": {"Cr": "8 Pd at 2.75 Å and 4 Pt at 2.75 Å [cuboctahedron]", "Pd1": "4 Cr at 2.75 Å, 4 Pd at 2.75 Å and 4 Pt at 2.75 Å [cuboctahedron]", "Pd2": "4 Pt at 2.75 Å, 4 Cr at 2.75 Å and 4 Pd at 2.75 Å [cuboctahedron]", "Pt": "8 Pd at 2.75 Å and 4 Cr at 2.75 Å [cuboctahedron]"}, "shortest_distances_of_other_pairs_Å": {"Cr–Cr": 3.89, "Pt–Pt": 3.89}, "lowest_mixture_of_other_formulas": [{"formula": "CrPd8", "space_group": "I4/mmm", "share_of_atoms": 0.562, "formation_energy_eV_per_atom": -0.078, "structure_is_from": "OQMD"}, {"formula": "CrPt", "space_group": "P4/mmm", "share_of_atoms": 0.25, "formation_energy_eV_per_atom": -0.477, "structure_is_from": "the Materials Project"}, {"formula": "CrPt2", "space_group": "I4/mmm", "share_of_atoms": 0.188, "formation_energy_eV_per_atom": -0.413, "structure_is_from": "our own calculations"}], "energy_above_that_mixture_meV_per_atom": 21}, "run_times": {"relaxation_and_ground_state": ["The learned potential PET-OMat, first guess at the structure, which DFT may not use (4 atoms): 9 s on 4 vCPUs (AMD EPYC).", "r²SCAN single point, 7 runs (spin-polarised): from 5 s (4 atoms, 147 k-points) to 26 s (8 atoms, 300 k-points, light settings) on 4 vCPUs, summing to 95 s.", "r²SCAN single point, 2 runs (spin-polarised): 15 s (8 atoms, 810 k-points) and 19 s (16 atoms, 256 k-points, light settings) on 16 vCPUs (AMD EPYC).", "r²SCAN relaxation (4 atoms, 800 k-points, spin-polarised, 5 steps): 18 s on 4 vCPUs (AMD EPYC).", "r²SCAN relaxation, 4 runs (spin-polarised): from 10 s (8 atoms, 300 k-points, 5 steps) to 35 s (16 atoms, 192 k-points, 5 steps) on 16 vCPUs (AMD EPYC), summing to 91 s.", "r²SCAN single point with band energies (8 atoms, 810 k-points, bands at 296 k-points, spin-polarised): 34 s on 16 vCPUs (AMD EPYC).", "r²SCAN single point with density of states (8 atoms, 180 k-points, 1,440-point k-mesh for the density of states, spin-polarised): 20 s on 16 vCPUs (AMD EPYC).", "r²SCAN+SOC single point with density of states (8 atoms, 180 k-points, 1,440-point k-mesh for the density of states): 29 s on 16 vCPUs (AMD EPYC).", "Together these used 64 vCPU-minutes."]}}